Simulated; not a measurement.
{"formula": "MgMn2SnO6", "space_group": "R3", "property": "relaxed structure and formation energy", "method": {"name": "r²SCAN+U (U = 1.7 eV on Mn)", "program": "dft", "known_error": "On oxides and halides with a U in our tests, it missed measured formation enthalpies by 0.03 eV per atom and volumes by 1% on average. Its competing phases and elements may have used any of our builds. Put on one zero, their energies agreed within 0.13 meV per atom in nine of ten, but about one magnetic run in fifty ended in another state."}, "notes": ["A learned potential took the relaxation's first steps, and DFT finished it. No distortion of lower symmetry was looked for, except any that an order of spins or orbitals brings, so the crystal may be unstable against one.", "The values with spin–orbit coupling rest on a further run, with no atom moved and the spins started along c. All the others leave it out.", "The hull is built from a list of measured and predicted phases of these elements, in the same method. Most of those were relaxed by a learned potential and then loosely by DFT, which in a few left the potential's cell as it was.", "The energies of the metals with a U, and of O₂, F₂ and Cl₂, each have a shift that is fitted to measured formation enthalpies.", "A label such as Mn1 counts that element's sites, in the structure's order.", "The formation energy is relative to hcp Mg, Mn's fitted energy, grey Sn and O₂'s fitted energy.", "Our list of phases has no other structure of this formula, so none was compared.", "In our tests on oxides, the gap in r²SCAN with a U missed measured ones by 0.5 eV on average, and was about as often too wide as too narrow.", "r²SCAN+U can choose the wrong magnetic order, or give one to a crystal that really has none."], "values": {"formation_energy_eV_per_atom": -2.171, "energy_above_hull_meV_per_atom": 53, "band_gap_eV": 0.79, "gap_is_direct": false, "least_direct_gap_eV": 0.89, "density_g_per_cm3": 5.35, "volume_Å3_per_atom": 10.84, "magnetic_order": "ferromagnetic", "kind_of_order_is_decided_in_this_method": true, "net_moment_μB_per_formula_unit": 8.0, "formation_energy_with_spin_orbit_eV_per_atom": -2.169, "band_gap_with_spin_orbit_eV": 0.79, "dimensions_of_bonding": 3, "is_polar": true, "nearest_neighbours_Å": {"Mn–O": 1.93, "Sn–O": 2.03, "Mg–O": 2.07}, "neighbours": {"Mg": "6 O (3 at 2.07 and 3 at 2.19 Å) [MgO₆ octahedron, angles 73 to 104°]", "Mn1": "6 O (3 at 1.93 and 3 at 1.96 Å) [MnO₆ octahedron, angles 83 to 97°]", "Mn2": "6 O (3 at 2.07 and 3 at 2.25 Å) [MnO₆ octahedron, angles 77 to 103°]", "Sn": "6 O (3 at 2.03 and 3 at 2.11 Å) [SnO₆ octahedron, angles 80 to 102°]", "O1": "2 Mn at 1.96 and 2.07 Å, 1 Sn at 2.03 Å and 1 Mg at 2.19 Å", "O2": "2 Mn at 1.93 and 2.25 Å, 1 Mg at 2.07 Å and 1 Sn at 2.11 Å"}, "shortest_distances_of_other_pairs_Å": {"Mg–Mn": 2.86, "Mn–Sn": 2.9, "Mn–Mn": 3.68, "Mg–Sn": 3.71}, "lowest_mixture_of_other_formulas": [{"formula": "MgMn2O4", "space_group": "I4_1/amd", "share_of_atoms": 0.7, "formation_energy_eV_per_atom": -2.335, "structure_is_from": "the Materials Project"}, {"formula": "SnO2", "space_group": "P4_2/mnm", "share_of_atoms": 0.3, "formation_energy_eV_per_atom": -1.968, "structure_is_from": "the Materials Project"}], "energy_above_that_mixture_meV_per_atom": 53}, "structure": {"cell": {"a": 5.167, "c": 14.057}, "sites": [["Mg", "3a", 0, 0, 0], ["Mn", "3a", 0, 0, 0.2036], ["Mn", "3a", 0, 0, 0.7166], ["Sn", "3a", 0, 0, 0.5102], ["O", "9b", 0.0053, 0.2922, 0.1134], ["O", "9b", 0.0338, 0.6954, 0.2724]], "relaxed_in": "r²SCAN+U (U = 1.7 eV on Mn)", "before_relaxation": {"source": "a calculated one from the Alexandria database", "space_group": "R3", "cell": {"a": 5.24, "c": 14.238}, "sites": [["Mg", "3a", 0, 0, 0], ["Mn", "3a", 0, 0, 0.2044], ["Mn", "3a", 0, 0, 0.715], ["Sn", "3a", 0, 0, 0.5095], ["O", "9b", 0.0033, 0.2924, 0.1131], ["O", "9b", 0.0358, 0.6935, 0.2735]]}}, "notes_on_the_results": {"notes": ["Through its 6 O, Mg shares a face with 1 Mn, edges with 3 Mn, and corners with 3 Mn and 6 Sn. Through its 6 O, Mn1 shares a face with 1 Mg, edges with 3 Sn, and corners with 3 Mg and 6 Mn (Mn–O–Mn 132 to 138°). Through its 6 O, Mn2 shares a face with 1 Sn, edges with 3 Mg, and corners with 6 Mn (Mn–O–Mn 132 to 138°) and 3 Sn. Through its 6 O, Sn shares a face with 1 Mn, edges with 3 Mn, and corners with 6 Mg and 3 Mn.", "The relaxed crystal is itself among the listed phases, one from Alexandria.", "Occupations of the d shells' natural orbitals, out of 1 for each spin, with U = 1.7 eV on Mn: Mn1, majority 0.99 × 3, 0.57 × 2 and minority 0.28 × 2, 0.10 × 3; Mn2, majority 1.00 × 2, 0.99, 0.95 × 2 and minority 0.10 × 2, 0.04, 0.03 × 2.", "The band gap is indirect, from the zone-boundary point k = (0.5, 0, 0.5) to a point near k = (0.17, 0.24, 0.88). Both edges of the gap belong to the majority spin. The least direct gap within one spin lies at the zone-boundary point k = (0.5, 0, 0.5). Here k is in the reciprocal axes of the conventional cell."]}, "run_times": {"relaxation_and_ground_state": ["The learned potential PET-OMat, first guess at the structure, which DFT may not use (10 atoms): 8 s on 4 vCPUs (Intel Xeon).", "r²SCAN+U single point, 7 runs (spin-polarised): from 11 s (10 atoms, 98 k-points) to 32 s (10 atoms, 7×7×7 k-mesh) on 4 vCPUs (AMD EPYC), summing to 1.9 min.", "r²SCAN+U single point, 8 runs (spin-polarised): from 10 s (20 atoms, 64 k-points, light settings) to 34 s (20 atoms, 216 k-points) on 16 vCPUs (AMD EPYC), summing to 2.1 min.", "r²SCAN+U relaxation, 3 runs (spin-polarised): from 11 s (10 atoms, 98 k-points, 8 steps) to 26 s (20 atoms, 48 k-points, 8 steps) on 16 vCPUs (AMD EPYC), summing to 51 s.", "r²SCAN+U single point with band energies, 3 runs (10 atoms, 432 k-points, spin-polarised): from 9 s (bands at 15 k-points) to 18 s (bands at 249 k-points) on 16 vCPUs (AMD EPYC), summing to 39 s.", "r²SCAN+U single point with band energies (10 atoms, 5×5×5 k-mesh, bands at 17 k-points, spin-polarised): 14 s on 4 vCPUs (AMD EPYC).", "r²SCAN+U+SOC single point with band energies (10 atoms, 5×5×5 k-mesh, bands at 17 k-points): 42 s on 16 vCPUs (AMD EPYC).", "Together these used 79 vCPU-minutes."]}}